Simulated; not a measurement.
{"formula": "TaNi2S3", "space_group": "P2_1/m", "property": "relaxed structure and formation energy", "method": {"name": "r²SCAN+rVV10", "program": "dft", "known_error": "On layered crystals in our tests, it missed measured formation enthalpies by 0.08 eV per atom and volumes by 1.9% on average. Its competing phases and elements may have used any of our builds. Put on one zero, their energies agreed within 0.13 meV per atom in nine of ten, but about one magnetic run in fifty ended in another state."}, "notes": ["A learned potential took the relaxation's first steps, and DFT finished it. No distortion of lower symmetry was looked for, except any that an order of spins or orbitals brings, so the crystal may be unstable against one.", "The values with spin–orbit coupling rest on a further run, with no atom moved. All the others leave it out.", "The hull is built from a list of measured and predicted phases of these elements, in the same method. Most of those were relaxed by a learned potential and then loosely by DFT, which in a few left the potential's cell as it was.", "In our tests the cohesive energies of 22 transition metals missed by 0.4 eV per atom on average, and a compound carries its elements' errors in proportion.", "The states at the Fermi level are averaged over about 0.1 eV.", "A label such as Ni1 counts that element's sites, in the structure's order.", "The formation energy is relative to ferromagnetic fcc Ni, bcc Ta and orthorhombic S₈.", "Our list of phases has no other structure of this formula, so none was compared."], "values": {"formation_energy_eV_per_atom": -0.735, "energy_above_hull_meV_per_atom": 102, "cohesive_energy_eV_per_atom": 5.3, "band_gap_eV": 0.0, "states_at_fermi_level_per_eV_per_atom": 0.58, "unenhanced_sommerfeld_coefficient_mJ_per_K2_per_mol_of_atoms": 1.38, "density_g_per_cm3": 6.4, "volume_Å3_per_atom": 17.05, "magnetic_order": "none", "formation_energy_with_spin_orbit_eV_per_atom": -0.733, "band_gap_with_spin_orbit_eV": 0.0, "states_at_fermi_level_with_spin_orbit_per_eV_per_atom": 0.58, "dimensions_of_bonding": 2, "is_polar": false, "nearest_neighbours_Å": {"Ni–S": 2.21, "Ta–S": 2.35}, "neighbours": {"Ni1": "4 S (2 at 2.22, 1 at 2.31 and 1 at 2.47 Å), 2 Ni at 2.51 Å and 3 Ta (1 at 2.59 and 2 at 2.71 Å) [NiS₄ tetrahedron, uneven bonds, angles 94 to 116°]", "Ni2": "4 S (2 at 2.21, 1 at 2.28 and 1 at 2.31 Å), 2 Ni at 2.50 Å and 2 Ta at 2.68 Å [NiS₄ tetrahedron, angles 102 to 114°]", "Ta": "5 S (1 at 2.35, 2 at 2.45 and 2 at 2.57 Å) and 5 Ni (1 at 2.59, 2 at 2.68 and 2 at 2.71 Å)", "S1": "3 Ni (2 at 2.21 and 1 at 2.28 Å) and 1 Ta at 2.35 Å", "S2": "3 Ni (2 at 2.22 and 1 at 2.47 Å) and 2 Ta at 2.57 Å", "S3": "2 Ni at 2.31 Å and 2 Ta at 2.45 Å"}, "shortest_distances_of_other_pairs_Å": {"Ta–Ta": 3.45}, "lowest_mixture_of_other_formulas": [{"formula": "NiTa3S6", "space_group": "P6_322", "share_of_atoms": 0.556, "formation_energy_eV_per_atom": -1.174, "structure_is_by_analogy": true}, {"formula": "Ni3S2", "space_group": "R32", "share_of_atoms": 0.417, "formation_energy_eV_per_atom": -0.445, "structure_is_from": "the Materials Project"}, {"formula": "Ni", "share_of_atoms": 0.028}], "energy_above_that_mixture_meV_per_atom": 102}, "structure": {"cell": {"a": 6.54, "b": 3.452, "c": 9.237, "beta": 101.2}, "sites": [["Ni", "2e", 0.0728, 0.25, 0.4252], ["Ni", "2e", 0.5905, 0.25, 0.0872], ["Ta", "2e", 0.2272, 0.25, 0.7051], ["S", "2e", 0.5726, 0.25, 0.8378], ["S", "2e", 0.7239, 0.25, 0.4908], ["S", "2e", 0.9459, 0.25, 0.1741]], "relaxed_in": "r²SCAN+rVV10", "before_relaxation": {"source": "a calculated one from the Alexandria database", "space_group": "P2_1/m", "cell": {"a": 6.946, "b": 3.471, "c": 9.768, "beta": 105.57}, "sites": [["Ni", "2e", 0.0668, 0.25, 0.4309], ["Ni", "2e", 0.5892, 0.25, 0.0877], ["Ta", "2e", 0.2288, 0.25, 0.7043], ["S", "2e", 0.5645, 0.25, 0.8455], ["S", "2e", 0.7299, 0.25, 0.4817], ["S", "2e", 0.9334, 0.25, 0.1862]]}}, "notes_on_the_results": {"notes": ["Through its 4 S, Ni1 shares edges with 2 Ni and 3 Ta, and corners with 3 Ni (Ni–S–Ni 102 to 119°) and 2 Ta. Through its 4 S, Ni2 shares edges with 2 Ni and 2 Ta, and corners with 3 Ni (Ni–S–Ni 103 to 119°) and 1 Ta. Through its 5 S, Ta shares edges with 5 Ni and 2 Ta, and corners with 3 Ni.", "The strongest bonds, judged by their lengths, form layers, and the shortest contact between those is S–S at 3.43 Å.", "No lower state came from starting with parallel or opposed spins. The relaxation ended with a net 0.11 μB in its cell of 12 atoms, which counts as only a trace, so the final run had no spin."]}, "run_times": {"relaxation_and_ground_state": ["The learned potential PET-OMat, first guess at the structure, which DFT may not use (12 atoms): 15 s on 4 vCPUs (AMD EPYC).", "r²SCAN+rVV10 single point, 2 runs (12 atoms): 14 s (150 k-points, light settings) and 28 s (48 k-points, spin-polarised) on 4 vCPUs (Intel Xeon).", "r²SCAN+rVV10 single point, 10 runs (light settings): from 5 s (12 atoms, 168 k-points) to 21 s (24 atoms, 90 k-points, spin-polarised) on 16 vCPUs (AMD EPYC), summing to 1.9 min.", "r²SCAN+rVV10 relaxation, 3 runs (12 atoms): from 16 s (432 k-points, 3 steps) to 52 s (168 k-points, spin-polarised, 14 steps) on 16 vCPUs (AMD EPYC), summing to 1.9 min.", "r²SCAN+rVV10 single point with band energies (12 atoms, 210 k-points, bands at 324 k-points): 11 s on 16 vCPUs (AMD EPYC).", "r²SCAN+rVV10 single point with density of states (12 atoms, 108 k-points, 864-point k-mesh for the density of states): 19 s on 16 vCPUs (Intel Xeon).", "r²SCAN+rVV10+SOC single point with density of states (12 atoms, 108 k-points, 864-point k-mesh for the density of states): 76 s on 16 vCPUs (Intel Xeon).", "Together these used 92 vCPU-minutes."]}}